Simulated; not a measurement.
{"material": "amorphous Si₃₅Ge₃₄Te₃₁", "nominal_atomic_percent": {"Ge": 34.0, "Si": 35.0, "Te": 31.0}, "how_its_cells_were_made": "A learned potential (a NEP) cooled 6 melts of about 100 atoms (starting temperature 1200 K) at 0.7 K/ps, under 0.3 GPa, and another, PET-MAD, annealed them. VASP, in r²SCAN+rVV10 without spin, then relaxed each glass's atoms and volume at 0 K. The melts were cooled under a load, which was chosen to bring six trial glasses near their measured densities. So fast a quench leaves more disorder than a real glass has, and the composition may really crystallise or unmix.", "cell": "Number 6 of 6. One cell's values scatter about the glass's.", "atoms_in_the_cell": {"Ge": 34, "Si": 35, "Te": 31}, "structure": {"method": "A learned potential's quench, last relaxed in r²SCAN+rVV10 by our DFT code.", "cubic_cell_side_angstrom": 14.059, "positions_angstrom": {"Ge": [[5.38, 12.55, 7.92], [3.66, 8.71, 11.67], [0.71, 0.46, 9.46], [8.81, 1.27, 4.8], [11.71, 2.01, 7.59], [8.75, 5.55, 4.1], [3.41, 9.28, 9.17], [9.72, 0.97, 0.56], [12.38, 0.77, 9.67], [9.54, 6.58, 1.97], [12.79, 10.61, 5.53], [7.5, 6.65, 0.48], [1.69, 6.29, 1.15], [11.84, 5.49, 1.54], [5.0, 5.88, 0.92], [8.22, 3.37, 7.35], [8.26, 7.47, 5.68], [8.45, 6.02, 10.27], [9.86, 3.26, 3.81], [3.35, 10.94, 12.84], [3.04, 5.25, 7.64], [13.9, 10.76, 7.85], [8.0, 1.33, 8.91], [11.96, 3.66, 13.77], [10.7, 10.13, 6.88], [6.69, 2.35, 5.71], [11.01, 12.8, 9.65], [12.35, 1.58, 12.04], [11.96, 12.99, 5.18], [3.36, 11.75, 9.04], [9.27, 13.42, 8.08], [7.77, 9.3, 4.04], [4.79, 2.61, 9.51], [5.49, 8.4, 3.68]], "Si": [[5.83, 0.44, 9.29], [13.13, 1.63, 2.51], [12.13, 3.67, 3.21], [1.16, 2.36, 8.04], [10.44, 0.4, 6.34], [10.0, 4.23, 10.28], [10.48, 4.05, 8.01], [5.03, 6.36, 4.92], [3.57, 12.7, 11.23], [7.69, 11.59, 4.86], [1.19, 0.22, 13.79], [5.47, 12.12, 5.51], [8.7, 13.24, 3.43], [8.77, 2.34, 10.97], [6.22, 7.0, 6.79], [13.01, 13.71, 13.46], [11.76, 10.64, 8.98], [9.14, 8.19, 9.62], [13.6, 0.57, 4.65], [2.04, 0.41, 11.55], [10.92, 12.62, 3.06], [8.66, 11.39, 6.97], [11.77, 0.04, 1.42], [1.13, 10.37, 13.6], [13.68, 2.27, 6.27], [10.06, 0.92, 12.29], [7.27, 5.71, 12.33], [2.33, 12.91, 1.32], [6.79, 10.62, 8.14], [2.84, 0.17, 3.25], [9.15, 8.97, 2.12], [5.21, 8.99, 7.52], [1.3, 12.55, 8.26], [0.92, 2.14, 1.09], [9.82, 7.99, 7.37]], "Te": [[9.78, 12.51, 11.93], [4.06, 8.33, 1.55], [11.32, 10.23, 2.29], [6.5, 5.21, 8.6], [3.49, 2.51, 7.07], [11.6, 6.21, 7.22], [13.31, 11.46, 12.29], [7.8, 9.26, 0.01], [13.73, 4.41, 4.98], [13.6, 7.31, 2.33], [11.29, 8.88, 10.74], [1.22, 7.94, 12.73], [1.58, 13.16, 5.2], [6.81, 3.2, 12.38], [4.7, 6.25, 12.15], [1.1, 8.48, 8.32], [3.22, 2.58, 11.63], [0.88, 10.91, 2.01], [7.29, 9.78, 10.45], [6.3, 4.47, 3.72], [5.99, 13.33, 11.55], [4.61, 11.94, 0.79], [7.79, 13.39, 1.08], [3.98, 9.95, 5.35], [0.58, 4.17, 13.67], [2.59, 6.22, 5.05], [2.89, 2.59, 2.63], [0.71, 4.66, 8.93], [11.35, 5.49, 11.98], [5.25, 13.93, 3.77], [8.82, 3.27, 1.37]]}}, "density": {"method": "The volume that VASP's r²SCAN+rVV10 gave after the learned potential's quench.", "known_error": "It was about 4% under the measured density in 32 chalcogenide glasses and films.", "g_per_cm3": 4.43}, "thermal_conductivity": {"method": "Calculated by the harmonic theory of Allen and Feldman, in r²SCAN+rVV10 without spin, by our plane-wave PAW DFT code. That relaxed the cell's atoms again at its volume, to 0.003 eV/Å, and found its force constants by perturbation theory, at 300 eV and Γ. They were interpolated to 4×4×4 wavevectors. The long-ranged forces of the Born charges are left out in this cell, where the filled and empty levels at that k-point, which may be a defect's, lie within 0.5 eV, and the levels there are smeared by 0.05 eV. A mode's diffusivity sums its couplings to the others by the heat flux, and we gave that sum's delta function a Gaussian's standard deviation of 0.53 meV, which is four spacings of the lower half of the modes. The modes have Bose–Einstein statistics, and the structure is frozen at every temperature. Anharmonicity, the long free paths of sound waves, any electrons' heat and a film's interfaces are left out.", "known_error": "It usually reads low, and it failed its check on changes. For about 35 chalcogenide glasses and films at room temperature, it gave a median of about 0.75 of the measured value, and 0.6 to 1.15 for eight in ten. Most bulk selenides read about 0.7, as did Ge₂Sb₂Te₅, the best-measured film, while one laboratory's films and two Te-rich glasses mostly read high. It followed the changes among bulk Ge–Ga–Se glasses, but among like tellurides it did worse than assuming none. Other temperatures are unchecked, and many such glasses soften or crystallise below 600 K.", "at_300_k_w_per_m_k": 0.178, "along_x_y_and_z_at_300_k_w_per_m_k": [0.166, 0.182, 0.185], "by_temperature_w_per_m_k": {"100 K": 0.153, "150 K": 0.166, "200 K": 0.173, "250 K": 0.176, "300 K": 0.178, "400 K": 0.18, "500 K": 0.181, "600 K": 0.181}}, "run_times": ["r²SCAN+rVV10 relaxation, perturbation theory and Allen–Feldman sums in our DFT code (100 atoms): 692 s on 16 vCPUs (AMD EPYC)."]}